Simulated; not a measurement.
{"formula": "In2TeSe2", "space_group": "C2/m", "property": "lattice thermal conductivity", "of": {"temperature_K": 600}, "method": {"name": "the phonons' Boltzmann equation with three-phonon, four-phonon and isotope scattering, and wave-like tunnelling between branches, on forces from r²SCAN+rVV10", "program": "The DFT code, phono3py 4.13 and FourPhonon 1.3, with our own scripts for the force constants", "known_error": "In our tests near 300 K, some in PBEsol, crystals that were too anharmonic for this method or had imaginary modes came out at 0.3 to 4 times the measured value."}, "notes": ["Te and Se are ordered here on sites with like surroundings, over which a real sample may mix them at random. The conductivity is the ordered model's. Scattering by disorder is left out, so the disordered alloy's may be several times lower, above all where it mixes unlike masses.", "An element's sites are numbered in the order in which the structure lists them.", "Wavevectors q are in the reciprocal axes of the conventional cell.", "The values leave out spin–orbit coupling.", "The remaining notes are on the crystal's structure and ground state.", "Without spin–orbit coupling, a narrow gap in r²SCAN+rVV10 of a compound of Sb, Te, Hg or Tl can be too wide as well as too narrow."], "caution": "Some of these results are doubtful; see the notes after them.", "structure": {"cell": {"a": 20.822, "b": 4.094, "c": 6.855, "beta": 93.17}, "sites": [["In", "4i", 0.1149, 0, 0.4701], ["In", "4i", 0.3468, 0, 0.9632], ["Te", "4i", 0.2291, 0, 0.2601], ["Se", "4i", 0.0944, 0, 0.8339], ["Se", "4i", 0.4425, 0, 0.7037]], "relaxed_in": "r²SCAN+rVV10", "starting_structure": "a calculated one from the Alexandria database"}, "values": {"conductivity_W_per_m_K": null}, "ground_state": {"method": "r²SCAN+rVV10", "program": "dft", "energy_above_hull_meV_per_atom": 43, "magnetic_order": "none"}, "notes_on_the_results": {"notes": ["The conductivity isn't settled, since in displacements as large as thermal motion's at 600 K the cubic forces are 30.2% of the harmonic ones, and we trust force constants of the lattice at rest only up to 30%. The fitted force constants give no imaginary phonon.", "Its phonons' widths are on average 10.1% of their frequencies, where we trust this perturbation theory only up to 8%. Much of the heat would pass by tunnelling between modes, which this method overestimates in a crystal of weakly bound layers, chains or molecules. The solution itself came to 0.65 W/(m K), as a mean over directions. That and the figures below may be far off, and count as no values. In our tests, crystals that were too anharmonic mostly came out at 0.4 to 0.9 times their measured conductivities, but CuI at 4 times. The force constants were fitted to the forces in 142 randomly displaced supercells, with Born charges found by perturbation theory with r²SCAN.", "By direction, the solution came to 0.22 W/(m K) along a, 1.23 along b and 0.50 along c. The lowest isn't settled, since much of it is tunnelling between modes, which this method overestimates across weakly bound layers or chains.", "The heat capacity is 1.41 MJ/(m³ K). In displacements as large as classical thermal motion's, the cubic forces are 30% of the harmonic ones. The strongest bonds set that figure, which says little of a loosely held atom. Over all the modes, most of which carry little heat, the phonons' widths are on average 10.1% of their frequencies. Four-phonon collisions make 26% of the scattering of those that carry the heat.", "Half of the heat is carried by phonons below 33 cm⁻¹, and nine tenths below 78, in a spectrum that reaches 243. Half is carried by free paths of over 4.5 nm, in modes that hold 2.3% of the heat capacity. Half is carried by phonons that are faster than 1.5 km/s, and half by those that live longer than 2.8 ps. These medians follow whichever modes still carry the heat, so more scattering can raise them.", "By frequency, in steps of 20 cm⁻¹ from zero, the shares of the heat are 26, 31, 18, 15, 3, 1 and 1%, with 4% above 140. By branch, counted from the lowest at each wavevector, the first 6 carry 17, 19, 17, 6, 5 and 4%, and the other 24 together 32%.", "These are the 8 modes with the largest shares of the heat on this mesh of 918 wavevectors, each with its number of equivalent wavevectors, its frequency, speed and lifetime, and their joint share: branch 3 at q = (0, 1/17, 0), ×2, 18 cm⁻¹, 3.8 km/s, 22 ps, 3.4%; branch 3 at q = (1/3, 1/17, 0), ×4, 21 cm⁻¹, 3.4 km/s, 13 ps, 3.0%; branch 2 at q = (0, 1/17, 1/9), ×4, 15 cm⁻¹, 2.1 km/s, 18 ps, 1.7%; branch 2 at q = (1/3, 1/17, 1/9), ×4, 16 cm⁻¹, 2.0 km/s, 19 ps, 1.4%; branch 2 at q = (0, 1/17, 0), ×2, 8 cm⁻¹, 1.8 km/s, 36 ps, 1.2%; branch 1 at q = (0, 1/17, 0), ×2, 6 cm⁻¹, 1.4 km/s, 51 ps, 1.1%; branch 3 at q = (1/3, 0, 0), ×2, 10 cm⁻¹, 1.8 km/s, 24 ps, 1.0%; branch 3 at q = (0, 1/17, 1/9), ×4, 24 cm⁻¹, 2.9 km/s, 5.6 ps, 1.0%. The modes nearest Γ also stand for the longer waves that the mesh misses, so their shares, and those of the lowest frequencies, depend on the mesh. The four-phonon rates are sampled at random, so the lifetime and share of a mode that is scattered mostly that way can be far off.", "It would be 36% higher without four-phonon scattering, the same with one isotope of each element, and 5% lower by relaxation times, which treat every collision as resisting the flow. Tunnelling between modes gives 25% of it, or 0.17 W/(m K), which is left out of the shares of the heat above. Our own correction for the longest sound waves, which phono3py's mesh samples poorly, gives 7% of the conductivity. In grains of 100 nm, whose walls scatter every phonon, it is 0.59 W/(m K), or 91% as much. That includes 0.17 W/(m K) of tunnelling, which was calculated again with the walls' scattering added to the modes' widths. Of the heat in those grains, tunnelling aside, half is carried below 37 cm⁻¹ and nine tenths below 81, and the lowest three branches carry 48%. Tunnelling isn't calculated again for the mean values without four-phonon scattering and with one isotope of each element, but is held at 0.17 W/(m K).", "By the fitted force constants, the lowest optical mode at Γ is 24 cm⁻¹, with 55% of its kinetic energy on In (43% on In1 and 12% on In2) and 39% on Se (28% on Se2 and 11% on Se1); and the lowest mode of the waves that double the cell, at q = (1, 0, 1/2), is 6 cm⁻¹, moving the atoms mostly along b, with 75% of its kinetic energy on Te and 21% on In (18% on In2). Under 40 cm⁻¹ the fit can be off by tens of cm⁻¹, and can hide a weak instability. A mode can be low because its atoms are heavy, so these shares needn't show which atom is held most loosely.", "At 600 K its phonons are strongly damped. Heat then also shifts their frequencies, which is left out, and can change the value by a third or more.", "Its harmonic spectrum, by frozen waves, leaves it unsettled whether any mode is imaginary.", "The remaining notes are on the crystal's structure and ground state.", "Another structure of this formula, one built by analogy with a form of Ga₂TeSe₂, in space group I4_1md, lies 34 meV per atom below the crystal."]}, "run_times": {"this_property": ["Drawing of randomly displaced supercells: 1 s on 4 vCPUs (AMD EPYC).", "r²SCAN+rVV10 single point, 146 runs: from 7 s (30 atoms, 8 k-points) to 58 s (50 atoms, 24 k-points) on 16 vCPUs, summing to 40 min.", "r²SCAN DFPT permittivity and Born charges with their ground state (10 atoms, 144 k-points, further k-points of its own for the field's response): 98 s on 16 vCPUs (AMD EPYC).", "phono3py and FourPhonon, phonon Boltzmann transport with three-phonon scattering and randomly sampled four-phonon processes, after a fit of force constants to given forces (10 atoms, 918 three-phonon q-points): 4.2 min on 16 vCPUs (Intel Xeon).", "Together these used 12 vCPU-hours."]}}